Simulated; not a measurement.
{"formula": "HgSe", "space_group": "F-43m", "property": "sound speeds, the Debye temperature, and rough estimates of the thermal conductivity", "method": {"name": "Christoffel's equation for sound, starting from the crystal as relaxed in r²SCAN", "program": "VASP 6.6.1", "run_in": "r²SCAN", "by_quantity": ["Debye temperature, longitudinal speed of sound, transverse speed of sound: r²SCAN, from the elastic constants"], "in_general": "The elastic constants, from strained cells in the ground state's own method, give the speeds and the Debye temperature. Cahill's model gives the conductivity of a glass, and Slack's formula a rough one for the crystal, with no scattering calculated and the anharmonicity guessed from Poisson's ratio. In our test on 51 measured crystals, with r²SCAN's elastic constants, Slack's was typically off by a factor of 2.6, either way. The ground state's own program gives the stresses. Our own scripts fit the elastic constants to them, and apply the published formulas."}, "structure": {"cell": {"a": 6.18}, "sites": [["Hg", "4a", 0, 0, 0], ["Se", "4c", 0.25, 0.25, 0.25]], "relaxed_in": "r²SCAN", "starting_structure": "a measured one from the Crystallography Open Database"}, "values": {"longitudinal_sound_speed_of_a_polycrystal_in_km/s": 2.95, "shear_sound_speed_of_a_polycrystal_in_km/s": 1.32, "Debye_mean_of_the_sound_speeds_in_km/s": 1.47, "highest_sound_speed_in_any_direction_in_km/s": 3.16, "lowest_sound_speed_in_any_direction_in_km/s": 0.95, "acoustic_impedance_of_a_polycrystal_in_MRayl": 23.2, "Debye_temperature_from_the_elastic_constants_in_K": 141, "least_lattice_thermal_conductivity_at_300_K_by_Cahill's_model_in_W/(m_K)": 0.32, "lattice_thermal_conductivity_at_300_K_by_Slack's_formula_in_W/(m_K)": null}, "notes_on_the_results": {"notes": ["Sound, from the elastic constants by VASP's r²SCAN: in a polycrystal 2.95 km/s lengthwise and 1.32 in shear, from a bulk modulus of 50.2 GPa, a shear modulus of 13.7 GPa and a density of 7.87 g/cm³. Its acoustic impedance is 23.2 MRayl.", "The three waves' speeds in km/s are 2.75, 1.64 and 1.64 along a. Over all directions they range from 0.95 to 3.16.", "Debye temperature: 141 K, from a mean speed of 1.47 km/s, which is over the single crystal's directions and weights the slowest waves most.", "Cahill's model gives 0.32 W/(m K) at 300 K for the conductivity that its lattice would have as a glass, which is roughly the least that it could have.", "In r²SCAN it is a metal, whose electrons carry and scatter heat, so Slack's estimate is left out."]}, "run_times": {"this_calculation": ["The learned potential PET-OMat, finite-difference Hessian to precondition DFT's relaxation, 2 runs (2 atoms): 9 s each on 4 vCPUs (AMD EPYC).", "VASP, r²SCAN relaxation in a fixed cell for the elastic constants, 2 runs (2 atoms, 19×19×19 k-mesh, 3 steps): 11 to 14 min each on 16 vCPUs (Intel Xeon).", "Together these used 6.7 vCPU-hours."]}}